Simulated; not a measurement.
{"formula": "ZnSnP2", "space_group": "I-42d", "property": "relaxed structure and ground state", "method": {"name": "HSEsol", "program": "dft", "in_general": "The crystal is relaxed with density functional theory in a plane-wave PAW code, using HSEsol, a hybrid of PBEsol with a quarter of exact exchange at short range, with spin. DFT starts from a learned potential's guess (PET-MAD or PET-OMat) where that lies near the starting structure, and from the starting structure too where the guess goes far. A few collinear magnetic orders are tried wherever a moment survives, and the relaxation keeps the starting symmetry unless such an order lowers it. All this is at 0 K, for perfectly ordered crystals, without zero-point energy, spin–orbit coupling, a Hubbard U or long-range dispersion forces. Here r²SCAN relaxes each crystal first and searches its magnetic orders. HSEsol then relaxes it again on a coarser k-mesh, and its energy is corrected to the usual mesh by the change that r²SCAN shows between the two. In HSE06, where we tested it, that leaves an error of about 2 meV per atom in an insulator, and up to 20 in a metal. Where both functionals give a crystal no moments and a gap of over 0.15 eV, and r²SCAN shows that the coarser mesh displaces its structure, that is corrected in the same way.", "caveats": ["HSEsol keeps HSE06's screening length, which HSE06's authors chose partly by its agreement with 13 solids' measured band gaps, and this crystal may have been among them."]}, "structure": {"cell": {"a": 5.618, "c": 11.243}, "sites": [["Zn", "4a", 0, 0, 0], ["Sn", "4b", 0, 0, 0.5], ["P", "8d", 0.2307, 0.25, 0.125]], "relaxed_in": "HSEsol", "starting_structure": "a calculated one from the Materials Project", "before_relaxation": {"space_group": "I-42d", "cell": {"a": 5.648, "c": 11.324}, "sites": [["Zn", "4a", 0, 0, 0], ["Sn", "4b", 0, 0, 0.5], ["P", "8d", 0.2286, 0.25, 0.125]]}}, "values": {"volume_Å3_per_atom": 22.17, "density_g_per_cm3": 4.61, "formation_energy_eV_per_atom": -0.25, "band_gap_eV": 1.74, "least_direct_gap_eV": 1.74, "magnetic_order": "none"}, "notes_on_the_results": {"notes": ["Relaxed ZnSnP₂: space group I-42d, 8 atoms in the primitive cell, 22.17 Å³ per atom, 4.61 g/cm³", "Neighbours: Zn has 4 P at 2.37 Å [ZnP₄ tetrahedron]. Sn has 4 P at 2.50 Å [SnP₄ tetrahedron]. P has 2 Zn at 2.37 Å and 2 Sn at 2.50 Å. The shortest Zn–Sn distance is 3.97 Å, Zn–Zn 3.97 Å and Sn–Sn 3.97 Å.", "Formation energy: −0.250 eV per atom, from hcp Zn (space group P6_3/mmc), grey Sn (space group Fd-3m) and black P (space group Cmce; measured enthalpies start from red P or else from white P, which lies higher).", "Magnetism: no moments.", "r²SCAN had relaxed the crystal to 22.60 Å³ per atom.", "Band gap (HSEsol): 1.74 eV, direct, at Γ. On this structure r²SCAN's gap is 1.40 eV, and direct."]}, "run_times": {"this_calculation": ["r²SCAN single point, 4 runs (8 atoms): from 4 s (32 k-points) to 30 s (75 k-points, spin-polarised) on 4 vCPUs, summing to 54 s.", "r²SCAN relaxation (8 atoms, 75 k-points, 4 steps): 18 s on 4 vCPUs (Intel Xeon).", "HSEsol relaxation (8 atoms, 32 k-points, 4 steps): 43 s on 16 vCPUs (AMD EPYC).", "r²SCAN single point with band energies, 2 runs (8 atoms, 75 k-points): 8 s (bands at 16 k-points) and 9 s (bands at 38 k-points) on 4 vCPUs (AMD EPYC).", "HSEsol single point with band energies (8 atoms, 75 k-points, bands at 3 k-points): 37 s on 16 vCPUs (AMD EPYC).", "Together these used 27 vCPU-minutes."]}}